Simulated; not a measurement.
{"formula": "NaAgCu2Se2", "space_group": "P-3m1", "property": "electric field gradients and quadrupole couplings", "method": {"name": "r²SCAN", "program": "dft", "known_error": "In our tests on 74 crystals, 83 quadrupole couplings of various elements lay typically 10% from the measured ones, and within 25% four times in five, though small ones can be far off."}, "notes": ["The gradients are for atoms at rest. Vzz is the tensor's principal value of largest size. A coupling is the size of eQVzz/h, for the isotope's tabulated quadrupole moment Q (Stone, IAEA, INDC(NDS)-0833, 2021).", "The remaining notes are on the crystal's structure and ground state.", "r²SCAN puts Cu's and Ag's filled d levels too high, so such a compound's gap is typically 0.6 to 1.1 eV too narrow, and can close."], "caution": "Some of these results are doubtful; see the notes after them.", "values": {"sites": {"Na": {"Vzz_1e21_V_per_m2": -0.03}, "Ag": {"Vzz_1e21_V_per_m2": -1.23, "asymmetry": 0.0}, "Cu": {"Vzz_1e21_V_per_m2": 7.45, "asymmetry": 0.0, "Vzz_axis": "along c", "isotope": "63Cu", "quadrupole_coupling_size_MHz": 39.6, "highest_NQR_line_MHz": 19.8}, "Se": {"Vzz_1e21_V_per_m2": -2.52, "asymmetry": 0.0}}}, "structure": {"cell": {"a": 4.086, "c": 7.81}, "sites": [["Na", "1a", 0, 0, 0], ["Ag", "1b", 0, 0, 0.5], ["Cu", "2d", "1/3", "2/3", 0.3058], ["Se", "2d", "1/3", "2/3", 0.7503]], "relaxed_in": "r²SCAN", "starting_structure": "a calculated one from the Alexandria database"}, "ground_state": {"method": "r²SCAN", "program": "dft", "energy_above_hull_meV_per_atom": 42, "magnetic_order": "none"}, "notes_on_the_results": {"notes": ["By Löwdin's projections, Cu's d orbitals hold 9.83 electrons, and dxy + dx²−y² − (dxz + dyz)/2 − dz² is −0.03, with z along the axis of Vzz. These counts move charge from anions to cations, so they compare only between sites with like neighbours, and to about 0.03 electron. A positive imbalance makes Vzz more positive, but uneven p orbitals, which aren't counted, often outweigh it.", "At Na, Ag and Se, a coarser mesh of k-points may change the gradient by up to a quarter, or by 0.04 × 10²¹ V/m² where it is small.", "At Na the asymmetry comes out as 0.00, and 23Na's coupling and highest NQR line as 0.086 and 0.043 MHz. Only Vzz is given as a value, and it shows only that the gradient is near zero, since in a metal so small a one may be mostly the k-mesh's noise."]}, "run_times": {"this_property": ["r²SCAN single point with electric field gradients (6 atoms, 4,400 k-points): 17 s on 16 vCPUs (Intel Xeon).", "r²SCAN single point with electric field gradients (6 atoms, 1,944 k-points): 31 s on 4 vCPUs (Intel Xeon).", "r²SCAN single point (6 atoms, 972 k-points): 23 s on 4 vCPUs (Intel Xeon).", "Together these used 8.1 vCPU-minutes."]}}